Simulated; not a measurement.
{"formula": "Cr5Rh6Cu", "space_group": "Immm", "property": "altermagnetism and spin splitting", "method": {"name": "r²SCAN", "program": "dft", "known_error": "Its classing of a given order agreed with a second analysis for all 137 antiferromagnets in our tests, so it is as sure as the calculated order and structure."}, "notes": ["The remaining notes are on the crystal's structure and ground state.", "r²SCAN puts the magnetic metals Cr, Fe and Co too low in energy beside many of their compounds, so one that has been made can seem unstable, most of all where that element is among its competing phases.", "r²SCAN can give a metal moments that are too large, or that the real one lacks, and can choose the wrong order.", "r²SCAN's large moments on Cr made several metals' volumes over 5% too large in our tests."], "structure": {"cell": {"a": 3.85, "b": 7.245, "c": 11.546}, "sites": [["Cr", "2a", 0, 0, 0], ["Cr", "4i", 0, 0, 0.3312], ["Cr", "4j", 0.5, 0, 0.1637], ["Rh", "4h", 0, 0.2448, 0.5], ["Rh", "8l", 0, 0.2528, 0.1657], ["Cu", "2d", 0.5, 0, 0.5]], "relaxed_in": "r²SCAN", "starting_structure": "a calculated one from the Alexandria database"}, "values": {"is_altermagnet": false, "largest_spin_moment_within_a_sphere_μB": 2.85}, "ground_state": {"method": "r²SCAN", "program": "dft", "energy_above_hull_meV_per_atom": 25, "magnetic_order": "antiferromagnetic"}, "notes_on_the_results": {"notes": ["In the calculated order, spins are opposed in all of the Cr1–Cr3 pairs at 2.70 Å and in all of the Cr2–Cr3 pairs at 2.73 Å. An element's sites are numbered as they come in the structure. The real crystal's pattern can be another.", "It isn't an altermagnet, since a translation takes one spin's atoms to the other's, which makes the two spins' bands the same at every k-point. None of the orders that were searched is one."]}}